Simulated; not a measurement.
{"formula": "CaGaBi2", "space_group": "P4/mmm", "property": "Bader charges", "method": {"name": "r²SCAN+rVV10, with Bader's analysis of the density", "program": "our DFT code", "known_error": "In our tests on over 100 crystals, our DFT code's and VASP's mean charges of an element differed by 0.01 e in the median, and by about 0.3 e at most, in perchlorates, where our DFT code's match a calculation with all the electrons."}, "notes": ["A Bader charge is not an oxidation state: in a salt it's usually smaller, and in an alloy it also counts how the atoms share the space.", "Our own script averages the atoms' charges, and gives any maximum of the density on a bond between two like atoms of a non-metal or metalloid to those atoms.", "Electrons between the atoms, as in an electride, count as an atom's unless the density has a maximum there.", "The values leave out spin–orbit coupling."], "values": {"mean_charges_e": {"Ca": 1.36, "Ga": -0.16, "Bi": -0.6}, "mean_basin_volumes_Å3": {"Ca": 14.8, "Ga": 24.7, "Bi": 34.8}}, "structure": {"cell": {"a": 4.835, "c": 4.669}, "sites": [["Ca", "1a", 0, 0, 0], ["Ga", "1c", 0.5, 0.5, 0], ["Bi", "2e", 0, 0.5, 0.5]], "relaxed_in": "r²SCAN+rVV10", "starting_structure": "a calculated one from the Alexandria database"}, "ground_state": {"method": "r²SCAN+rVV10", "program": "our DFT code", "energy_above_hull_meV_per_atom": 105, "magnetic_order": "none"}, "run_times": {"this_property": ["Our DFT code, r²SCAN+rVV10 single point with Bader charges (4 atoms, 1,936 k-points): 19 s on 4 vCPUs (AMD EPYC)."]}}